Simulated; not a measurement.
{"film": "amorphous In–Ga oxide (In:Ga = 1:1)", "defect": "a proton", "series": "Protons in whole cells of amorphous In–Ga–Zn oxides, from film to film", "method": "Plane-wave PAW DFT in our DFT code, at the one k-point (¼, ¼, ¼) and at the film's own fixed lattice. r²SCAN found the structures, with the middle of a smooth cutoff at 330 eV in the searches and then at 540 eV. HSE06, DD-PBE0 and HISS are single points at those structures, at 510 eV. DD-PBE0 has 1/ε∞ = 0.275 of exact exchange, by the film's calculated ε∞, and HISS is a double range-separated hybrid. An even number of electrons was relaxed without spin, and then tested for a lower magnetic state in r²SCAN, but not in the hybrids. \"HSE06, relaxed\" has each structure converged again in HSE06. The search alone was at the k-point (½, ½, ½). A site is named by the metals about its O in the perfect film. The proton was relaxed from three starts on every O, and from more on the lower ones, with no anneal of the film. The hydride was relaxed in holes throughout the cell, and again about the lowest. A minimum or a hop wasn't kept if its atoms that move over 0.5 Å are 20 or more, and form a chain across the cell, and so join their own images. A glass can relax for good when it's disturbed. So at low or limiting minima the defect was undone and the film relaxed, and any gain of over 0.05 eV was added back there, and at each minimum that is nearer to that film than to the first. That test can miss a gain, so a low site may still owe some of its depth to one. It can also find a gain that a form hadn't taken, which puts that form too high. H⁻ was also searched at a few single sites of the same cell, at (¼, ¼, ¼) and with its hops. The lowest of those forms count too where, after tests for a chain and for a gain, they lie clearly under the others in r²SCAN or in a hybrid's single point. At −1, H was also searched throughout the cell as a hydroxyl beside two electrons that metals trap, mostly by drawing two metals together as the O between them made way. That search was at (¼, ¼, ¼), and passed over any form whose undoing left the glass itself lower. Each such form has its own correction for images. It had no hops, so how fast it arises is unknown. The table's energies are r²SCAN single points at 540 eV on the search's structures. An O's lowest minimum may also be one that the search for hops came upon, and the low sites were searched hardest. The cell's lowest were relaxed again at 540 eV. A linear fit of ours, of the hybrids' energies to interatomic distances, then picked any further minima of charge +1 that a hybrid might put under the lowest, and up to three of those were converged too. One was passed over if it lay in another relaxed film, or if its own or a neighbour's undoing showed a gain in r²SCAN, or by that fit one of over half its depth in a hybrid. No value is the fit's. A formation energy has the Fermi level at the same method's conduction edge, with the atoms at rest, counts O from ½O₂ and H from ½H₂, and has Kumagai and Oba's correction for a charge's images, as the mean over the cell's converged structures at that charge. The level is the Fermi level at which the lowest forms that were found at the two charges tie, wherever they lie in the cell. It's counted from that edge, so one in the gap is negative. Lengths, charges and harmonic wavenumbers are r²SCAN's. In, Ga and Zn count as bonded to O within 2.65, 2.35 and 2.5 Å, and to H within 2.45, 2.2 and 2.25. A bond to O is broken or made if it passes that by 0.15 Å on both sides.", "film's_making": "The film is modelled by 8 cubic, periodic and stoichiometric cells of 180 atoms, with no surface and no hydrogen of their own. A learned potential cooled each from a melt, at 10 K/ps from 1,900 to 700 K, at no pressure. r²SCAN relaxed the cells to zero pressure, though a cube keeps a shear stress of about 1 GPa, and aged them: it put a vacancy (neutral, and +2) or a proton at each O, or a hydride beside each metal atom, relaxed, undid that and relaxed again, and kept any form that was over 0.04 eV lower with no O–O or metal–metal bond. A wider search can still find lower ones. A sputtered or ALD film isn't made so, and its structure may differ.", "known_errors": "In six cells of different compositions, r²SCAN's search for the proton went on with more starts at every O and about 70% more hops, which lowered the lowest site in one, by 0.06 eV. An anneal by a learned potential, of 32 ps at up to 900 K, then led to a deeper site in two, by 0.12 and 0.18 eV (9 and 15% of the long-range barrier), or in all six, by up to 0.5, if changes that span the cell count. None of those cells was of lowered density. Some of a site's depth in a hybrid may be a gain of the film's that r²SCAN lacks. The remaining tests were of defects at single sites in such films. Forms in five compositions were relaxed again in cells eight times as large, in r²SCAN at the lower cutoff and with no new search. Some bare vacancies then gave their electrons to the band, and fell by 0.4 to 1.5 eV (30% of r²SCAN's gap or more), so the small cell can hold forms that a film wouldn't. They were all three neutral ones whose filled level lay within 0.3 eV of the conduction edge, three of 13 from there to 0.7, and seven of nine at +1 within 0.6, but none of 13 deeper forms. With electrons kept at the defect, 39 levels moved by 0.05 eV (root mean square; 4% of that gap), and 81 formation energies by 0.06, but 20 others, in which more than five atoms move over 0.5 Å, by 0.18 (15%). At the same structures, 16 r²SCAN levels differed in VASP by 0.04 eV, and 40 formation energies by 0.07 (root mean squares; 3 and 5% of the gap). From each method's conduction edge, 29 levels lay on average 0.57 eV higher in r²SCAN than in the RPA with G₀W₀'s edge, and 0.40 higher in HSE06 (19 and 14% of G₀W₀'s gap). DD-PBE0's and HISS's differed from the RPA's by 2 and 5% of it (root mean squares), though their gaps are 17% wider. Those tests were made before the hydroxyl was searched at −1. With about twice the starts its energy stayed within 0.05 eV at 17 of 24 sites, fell at six, by up to 0.3 eV (about 25% of r²SCAN's gap), and rose at one, by 0.4. A site then also starts from the whole cell's other minima, which lowered about one in eight, by a median of 0.3 eV and up to 1.2. Others may be missed by as much. In cells eight times as large, 20 forms with two electrons trapped beside one H were relaxed again too. Five of the nine whose filled level lay over r²SCAN's conduction edge or within 0.3 eV of it gave them to the band, but none of 11 deeper ones. With their electrons kept, their levels moved by 0.05 eV (root mean square; 3% of r²SCAN's gap). With the hydroxyl, 13 r²SCAN levels differed in VASP by 0.02 eV (2% of the gap), and 11 lay on average 0.57 eV over the RPA's, HSE06's 0.36 over, DD-PBE0's 0.04 under and HISS's 0.06 over (19, 12, 1 and 2% of G₀W₀'s gap). The correction for images puts its whole charge at the H, which by a model of two point charges lowers its level by about 0.02 eV.", "lab_check": "We found no measured thermodynamic level or formation energy of this defect in an amorphous film, so those and their trends with composition are unchecked. r²SCAN and HSE06 make H a shallow donor in crystalline ZnO, In₂O₃ and β-Ga₂O₃, as H or muonium is observed to be, while DD-PBE0 and HISS put its (+1/−1) level 0.3 eV under β-Ga₂O₃'s conduction edge. In dense amorphous InGaZnO₄ each method makes the lowest H⁺ stabler than the lowest H⁻ up to the conduction edge, in all eight cells, and in HSE06 no neutral atom was stable at any of 58 sites, as measured carriers and muons imply. A hydroxyl beside two trapped electrons, which was searched after that check, is stabler than the cell's lowest H⁺ at the edge in one of them in DD-PBE0 and HISS, and in none in r²SCAN or HSE06. With no bar set, H⁻'s filled level there (at the 50 or so sites where it stood out from the valence band) was on average 27% shallower in HSE06 than a measured state that grows with H but may be OH's, and 3 to 6% deeper in HISS and DD-PBE0. Five of hydrogen's harmonic wavenumbers in crystalline ZnO and In₂O₃ were 5.3% from measured ones in r²SCAN (root mean square, with the stretches' anharmonicity taken out), which just misses our bar of 5%. HSE06's gap of amorphous InGaZnO₄ is 21% under measured ones, and DD-PBE0's and HISS's are 8 to 9% over.", "cell": {"name": "cell 7", "atoms": "In36 Ga36 O108", "side_Å": 13.26, "film's_density_g/cm³": 6.02, "defects_per_cm³": "4e+20"}, "table_in_r²SCAN": {"columns": "the O and its metals; and at its lowest minimum, H's distances to that O and to the next in Å, the furthest move of an atom of the film in Å, and the energy. Energies are in eV, over the table's lowest.", "rows": ["72 In2Ga2 0.985 1.75 1.5 0.97", "73 In2Ga 1.032 1.54 0.3 0.61", "74 In3Ga 0.978 2.18 0.5 1.63", "75 In2Ga 0.979 2.07 0.6 1.58", "76 Ga3 0.982 1.93 0.8 1.03", "77 In2Ga2 1.014 1.62 0.7 1.73", "78 In3 1.010 1.57 0.4 0.94", "79 In2Ga2 0.987 1.93 0.5 2.26", "80 In3Ga 0.977 2.10 0.7 1.55", "81 In2Ga 0.995 1.61 1.5 0.25", "82 In2Ga 0.988 1.70 1.0 0.00", "83 InGa2 0.968 2.51 1.3 1.25", "84 In3 0.980 1.97 0.7 0.88", "85 In2Ga 0.984 1.80 0.7 0.60", "86 In2Ga 1.009 1.64 0.3 1.32", "87 InGa2 0.998 1.70 0.8 0.88", "88 In2Ga 0.977 2.43 0.6 1.22", "89 InGa2 0.970 2.23 0.4 1.38", "90 InGa2 1.005 1.66 0.3 1.27", "91 In2Ga 0.985 1.89 1.2 1.22", "92 In3Ga 0.993 1.75 0.5 1.99", "93 In3 0.973 2.59 0.5 0.97", "94 InGa2 0.974 2.49 0.6 0.59", "95 InGa2 1.000 1.73 0.7 1.29", "96 In2Ga 0.987 1.69 0.8 0.95", "97 In3 0.973 1.81 0.5 0.38", "98 InGa2 0.975 2.09 0.8 1.00", "99 Ga3 0.977 1.91 0.5 0.96", "100 InGa2 1.003 1.86 0.4 1.62", "101 In3Ga 0.974 2.14 0.7 1.55", "102 In2Ga2 1.002 1.79 0.7 1.61", "103 In2Ga 0.986 1.71 1.2 1.31", "104 Ga3 0.978 1.81 0.7 0.62", "105 In2Ga2 0.973 2.17 0.5 1.59", "106 In2Ga 1.011 1.68 0.6 1.03", "107 In2Ga 0.972 2.24 0.3 0.93", "108 In2Ga 0.991 1.77 0.2 1.67", "109 InGa2 0.997 1.69 0.3 1.67", "110 InGa2 1.015 1.47 1.0 0.81", "111 In2Ga 0.972 2.14 0.2 1.08", "112 In3Ga 1.012 1.62 0.5 1.93", "113 In2Ga2 0.969 1.98 0.4 0.58", "114 In4 0.965 2.20 0.5 1.30", "115 In4 0.971 2.51 0.7 1.02", "116 Ga3 1.025 1.52 0.6 1.08", "117 InGa2 0.984 2.33 0.3 1.63", "118 In2Ga 0.966 2.24 0.4 1.07", "119 InGa2 0.982 2.05 0.4 1.06", "120 In3Ga 0.994 1.60 0.4 0.93", "121 In2Ga2 0.988 2.09 0.8 1.73", "122 InGa2 0.978 2.44 0.8 1.38", "123 InGa2 0.973 2.05 0.3 1.90", "124 InGa2 0.993 1.94 0.4 1.49", "125 Ga3 0.994 1.77 0.8 0.57", "126 In2Ga 0.976 2.07 0.3 1.48", "127 In3 0.975 2.25 0.7 0.73", "128 InGa2 0.986 1.80 0.6 0.98", "129 In3Ga 0.978 2.05 0.7 1.65", "130 In2Ga 0.976 2.36 0.3 1.37", "131 In3 0.978 2.04 1.6 0.50", "132 In2Ga2 0.987 1.73 1.0 0.27", "133 In3Ga 0.993 1.74 0.9 1.51", "134 Ga3 1.013 1.63 0.7 1.29", "135 In2Ga 0.989 1.95 0.3 1.01", "136 InGa2 0.966 2.27 0.4 1.50", "137 In3Ga 1.000 1.82 0.4 2.06", "138 In2Ga 1.054 1.46 1.9 0.86", "139 InGa2 0.977 2.30 0.7 1.46", "140 In2Ga 0.974 1.93 1.0 0.83", "141 InGa2 1.002 1.62 1.6 0.96", "142 In2Ga 0.968 2.34 0.7 0.93", "143 InGa2 0.977 2.12 0.2 1.04", "144 In2Ga 0.992 1.76 0.9 1.20", "145 In2Ga 1.013 1.68 0.7 0.77", "146 In2Ga 0.967 2.28 0.3 1.44", "147 In2Ga 1.043 1.53 0.3 1.43", "148 InGa2 0.973 1.92 0.3 1.55", "149 InGa2 0.995 1.80 0.3 1.21", "150 InGa2 0.973 2.24 0.9 1.05", "151 In3 0.980 1.95 0.2 1.20", "152 Ga3 0.988 1.73 0.7 1.14", "153 InGa2 1.027 1.48 0.7 1.35", "154 In2Ga 0.984 1.89 0.3 1.04", "155 In3Ga 0.979 1.82 0.3 1.15", "156 In2Ga 1.043 1.46 1.1 1.13", "157 In2Ga 0.974 1.91 0.2 1.33", "158 In3Ga 0.981 2.01 0.6 1.41", "159 InGa2 1.005 1.69 0.7 0.57", "160 In4 1.014 1.64 0.7 1.90", "161 In2Ga 0.989 1.86 0.7 0.48", "162 In2Ga2 0.977 1.91 0.5 1.55", "163 InGa3 0.977 1.88 0.9 0.96", "164 Ga3 0.998 1.82 0.3 1.91", "165 In3Ga 0.992 1.83 0.8 1.44", "166 Ga3 1.034 1.51 0.4 1.35", "167 In2Ga 1.051 1.45 0.9 0.75", "168 InGa2 0.976 1.78 1.0 0.57", "169 In3Ga 0.999 1.76 0.7 1.26", "170 In4 0.972 2.30 0.6 0.94", "171 In2Ga 0.996 1.79 1.0 1.29", "172 In3Ga 0.982 2.01 0.8 1.29", "173 In3 0.976 2.46 0.4 0.71", "174 In2Ga2 1.007 1.64 0.8 1.21", "175 InGa2 0.985 1.98 0.6 1.82", "176 In2Ga 0.991 1.97 0.3 1.11", "177 InGa2 0.996 1.63 1.0 1.79", "178 InGa2 0.991 1.65 0.8 0.87", "179 In2Ga 0.974 2.22 0.6 1.85"], "mean_eV": 1.19, "standard_deviation_eV": 0.43, "mean_by_metals_eV": {"In3": "0.79 at 8 sites", "In2Ga": "1.07 at 33 sites", "Ga3": "1.10 at 9 sites", "InGa2": "1.24 at 29 sites", "In4": "1.29 at 4 sites", "In2Ga2": "1.35 at 10 sites", "In3Ga": "1.52 at 14 sites"}}, "cell's_gap_eV": {"r²SCAN": 1.74, "HSE06": 2.77, "DD-PBE0": 3.71, "HISS": 3.72, "HSE06, relaxed": 2.83}, "lowest_at_charge_+1": [{"site": "O 82 (In2Ga)", "its_metals_in_the_perfect_film_(and_how_many_O_each_has)": "Ga at 1.88 Å (4 O), In at 2.10 Å (5 O), In at 2.32 Å (5 O)", "hydrogen_is": "a hydroxyl", "hydrogen": [{"nearest_O_Å": 0.987, "next_O_Å": 1.71, "between_those_O_Å": 2.67, "nearest_O's_metals": "In at 2.12 Å (5 O), In at 2.16 Å (5 O)", "Bader_charge_e": 0.62}], "H's_wavenumbers_cm⁻¹": [3252, 1076, 890], "film's_change": {"furthest_move": "Ga by 1.01 Å", "move_over_0.5_Å": "1 Ga and 1 O", "bonds_broken": "1 In–O and 2 Ga–O", "bonds_made": "2 Ga–O"}, "atoms_within_3.5_Å_xyz": "H 0.00 0.00 0.00; O 0.33 0.73 0.58; O -0.94 -1.07 -0.94; O 1.87 -0.64 -1.41; In -1.15 0.98 2.13; Ga 0.61 -2.15 -1.43; In 2.26 0.52 1.42; O -1.24 -1.09 2.29; In -1.69 -2.33 0.67; O 0.32 -2.97 0.23; In -1.84 -0.01 -2.40; Ga 1.75 0.97 -2.31; O 0.05 0.95 -2.98", "formation_energy_eV": {"r²SCAN": -1.52, "HSE06": -1.36, "DD-PBE0": -0.98, "HISS": -1.06, "HSE06, relaxed": -1.35}}, {"site": "O 82 (In2Ga)", "its_metals_in_the_perfect_film_(and_how_many_O_each_has)": "Ga at 1.88 Å (4 O), In at 2.10 Å (5 O), In at 2.32 Å (5 O)", "hydrogen_is": "a hydroxyl", "hydrogen": [{"nearest_O_Å": 0.988, "next_O_Å": 1.71, "between_those_O_Å": 2.68, "nearest_O's_metals": "In at 2.12 Å (5 O), In at 2.15 Å (5 O)", "Bader_charge_e": 0.62}], "H's_wavenumbers_cm⁻¹": [3250, 1077, 888], "film's_change": {"furthest_move": "Ga by 1.02 Å", "move_over_0.5_Å": "1 Ga and 1 O", "bonds_broken": "1 In–O and 2 Ga–O", "bonds_made": "4 Ga–O"}, "atoms_within_3.5_Å_xyz": "H 0.00 0.00 0.00; O 0.33 0.73 0.58; O -0.93 -1.07 -0.94; O 1.89 -0.65 -1.40; In -1.14 1.00 2.13; Ga 0.62 -2.15 -1.42; In 2.27 0.53 1.41; O -1.28 -1.07 2.30; In -1.68 -2.32 0.67; O 0.34 -2.96 0.25; In -1.84 -0.01 -2.41; Ga 1.76 0.95 -2.32; O 0.06 0.93 -2.99", "formation_energy_eV": {"r²SCAN": -1.52, "HSE06": -1.31, "DD-PBE0": -0.92, "HISS": -0.93, "HSE06, relaxed": -1.35}, "notes": ["Converging it again in HSE06 moved an atom by 0.4 Å, to the same structure as another site, so the two count once in relaxed HSE06."]}, {"site": "O 82 (In2Ga)", "its_metals_in_the_perfect_film_(and_how_many_O_each_has)": "Ga at 1.88 Å (4 O), In at 2.10 Å (5 O), In at 2.32 Å (5 O)", "hydrogen_is": "a hydroxyl", "hydrogen": [{"nearest_O_Å": 0.987, "next_O_Å": 1.71, "between_those_O_Å": 2.67, "nearest_O's_metals": "In at 2.12 Å (5 O), In at 2.15 Å (5 O)", "Bader_charge_e": 0.62}], "H's_wavenumbers_cm⁻¹": [3256, 1078, 875], "film's_change": {"furthest_move": "Ga by 1.01 Å", "move_over_0.5_Å": "1 Ga", "bonds_broken": "2 Ga–O", "bonds_made": "1 Ga–O"}, "atoms_within_3.5_Å_xyz": "H 0.00 0.00 0.00; O 0.32 0.72 0.59; O -0.94 -1.06 -0.95; O 1.88 -0.62 -1.40; In -1.20 0.99 2.09; Ga 0.62 -2.13 -1.42; In 2.27 0.57 1.42; O -1.33 -1.07 2.28; O 0.37 -2.89 0.27; In -1.69 -2.33 0.65; In -1.84 0.00 -2.42; Ga 1.74 0.99 -2.32; O 0.05 0.96 -2.99", "formation_energy_eV": {"r²SCAN": -1.47, "HSE06": -1.34, "DD-PBE0": -0.97, "HISS": -1.1, "HSE06, relaxed": -1.32}}], "lowest_H⁻_at_charge_−1,_from_162_starts": [{"hydrogen_is": "H on metal", "hydrogen": [{"nearest_O_Å": 2.549, "its_metals": "Ga at 1.71 Å (4 O), In at 1.85 Å (5 O)", "Bader_charge_e": -0.43}], "H's_wavenumbers_cm⁻¹": [1605, 1006, 530], "film's_change": {"furthest_move": "O by 1.51 Å", "move_over_0.5_Å": "3 O and 1 In", "bonds_broken": "3 In–O", "bonds_made": "2 In–O and 2 Ga–O"}, "atoms_within_3.5_Å_xyz": "H 0.00 0.00 0.00; Ga 1.00 -0.21 -1.37; In 0.31 0.22 1.81; O -0.97 -0.25 -2.34; O 2.60 -0.38 -0.41; O -2.60 -0.64 -0.05; O 1.33 -1.81 1.87; O 1.06 1.29 -2.42; O 1.88 1.79 1.66; O -0.81 1.99 2.29; O 1.25 -1.80 -2.27; O -1.77 -0.64 2.62; In -2.73 0.74 -1.60; O -2.27 2.54 -0.40", "formation_energy_eV": {"r²SCAN": 0.91, "HSE06": 0.87, "DD-PBE0": 0.49, "HISS": 0.62, "HSE06, relaxed": 0.81}}, {"hydrogen_is": "H on metal", "hydrogen": [{"nearest_O_Å": 2.493, "its_metals": "In at 1.90 Å (5 O), In at 2.19 Å (5 O)", "Bader_charge_e": -0.46}], "H's_wavenumbers_cm⁻¹": [1179, 857, 669], "film's_change": {"furthest_move": "O by 0.35 Å"}, "atoms_within_3.5_Å_xyz": "H 0.00 0.00 0.00; In 0.61 1.49 1.01; In 0.52 -1.89 0.99; O 2.09 -0.44 1.29; In -2.14 -0.95 -1.01; O -2.30 1.11 -0.74; O -1.49 1.03 1.96; O -1.48 -2.30 0.42; O 1.92 2.05 -0.62; Ga 1.25 1.58 -2.24; O -0.81 -1.69 -2.46; O -0.50 1.36 -2.86; O 1.60 -2.72 -0.67; O 0.14 -1.18 3.18; Ga -3.13 1.10 0.90; O 1.85 -0.01 -2.94", "formation_energy_eV": {"r²SCAN": 0.93, "HSE06": 0.81, "DD-PBE0": 0.4, "HISS": 0.47, "HSE06, relaxed": 0.77}}, {"hydrogen_is": "H on metal", "hydrogen": [{"nearest_O_Å": 2.454, "its_metals": "Ga at 1.54 Å (3 O)", "Bader_charge_e": -0.39}], "H's_wavenumbers_cm⁻¹": [1998, 734, 621], "film's_change": {"furthest_move": "O by 1.46 Å", "move_over_0.5_Å": "1 O and 1 Ga", "bonds_broken": "2 Ga–O", "bonds_made": "1 In–O"}, "atoms_within_3.5_Å_xyz": "H 0.00 0.00 0.00; Ga -1.23 -0.92 -0.16; O -0.54 2.29 -0.71; Ga -0.05 2.32 1.10; O 0.03 1.10 2.45; O -1.92 -1.02 1.63; O -0.61 -2.64 -0.40; O 2.08 -1.78 -0.29; O 2.21 1.02 -1.37; Ga 0.71 1.92 -2.00; In -0.08 -1.11 2.65; O 0.66 -0.87 -2.71; Ga 2.20 -0.78 -1.85; O -2.49 -0.69 -1.50; O 1.72 2.84 0.80", "formation_energy_eV": {"r²SCAN": 1.2, "HSE06": 1.0, "DD-PBE0": 0.55, "HISS": 0.4, "HSE06, relaxed": 0.98}, "notes": ["It came from the search at a single site, whose runs are in that one's record.", "The film doesn't go back once this form is undone, but in r²SCAN stays 0.47 eV over where it began, which could hide a gain of its own."]}], "level_(+1/−1)_with_H⁻_alone_at_−1,_from_the_conduction_edge_eV": {"r²SCAN": 1.22, "HSE06": 1.08, "DD-PBE0": 0.69, "HISS": 0.75, "HSE06, relaxed": 1.06}, "methods_agree_on_its_sign": true, "lowest_hydroxyls_beside_two_trapped_electrons_at_charge_−1,_from_372_starts": [{"hydrogen_is": "a hydroxyl", "hydrogen": [{"nearest_O_Å": 0.964, "next_O_Å": 2.28, "between_those_O_Å": 2.96, "nearest_O's_metals": "Ga at 1.99 Å (5 O), In at 2.14 Å (6 O)", "Bader_charge_e": 0.56}], "trapped_electrons": {"of_the_highest_filled_level": "In with 3 O has 23% (and gains 0.69 e), In with 4 O has 14% (and gains 0.41 e)", "closest_of_those_metals": "In–In at 2.78 Å, against 3.25 in the perfect film"}, "H's_wavenumbers_cm⁻¹": [3745, 778, 566], "film's_change": {"furthest_move": "O by 2.86 Å", "move_over_0.5_Å": "1 O", "bonds_broken": "4 In–O", "bonds_made": "1 In–O and 1 Ga–O"}, "atoms_within_3.5_Å_xyz": "H 0.00 0.00 0.00; O -0.61 -0.04 0.74; O 0.79 -1.77 -1.20; Ga -2.55 0.11 0.31; In -0.49 1.45 2.26; Ga 2.06 -1.88 0.13; O 1.62 1.79 1.51; O -2.30 1.38 -1.05; In 0.83 1.32 -2.45; O -2.51 -1.63 -0.31; O 3.03 -0.27 -0.12; In 1.20 2.92 -0.21; O 1.53 -2.01 1.92; In -1.01 -2.92 -0.86; O -0.44 -0.22 -3.22; O -2.66 0.78 2.02; O -0.69 3.25 0.89", "formation_energy_eV": {"r²SCAN": 0.1, "HSE06": -0.09, "DD-PBE0": -0.46, "HISS": -0.26, "HSE06, relaxed": -0.13}, "notes": ["The film doesn't go back once this form is undone, but in r²SCAN stays 1.38 eV over where it began, which could hide a gain of its own."]}, {"hydrogen_is": "a hydroxyl", "hydrogen": [{"nearest_O_Å": 0.981, "next_O_Å": 2.0, "between_those_O_Å": 2.91, "nearest_O's_metals": "Ga at 2.03 Å (4 O), In at 2.08 Å (5 O)", "Bader_charge_e": 0.61}], "trapped_electrons": {"of_the_highest_filled_level": "In with 4 O has 21% (and gains 0.66 e), Ga with 4 O has 18% (and gains 0.46 e)", "closest_of_those_metals": "In–Ga at 2.76 Å, against 3.43 in the perfect film"}, "H's_wavenumbers_cm⁻¹": [3462, 1059, 767], "film's_change": {"furthest_move": "O by 1.77 Å", "move_over_0.5_Å": "1 O", "bonds_broken": "1 In–O"}, "atoms_within_3.5_Å_xyz": "H 0.00 0.00 0.00; O -0.31 -0.30 0.88; O 0.54 1.42 -1.31; Ga -2.32 -0.43 0.64; O -2.19 1.05 -0.53; In 0.52 1.09 2.19; O -1.93 -2.07 -0.22; O 1.39 -2.20 -1.35; O 2.38 1.40 1.25; O 0.04 2.94 0.89; In -1.20 2.78 -0.88; In 1.83 2.71 -0.31; In -0.42 -3.28 -0.93; In 1.57 0.88 -2.97", "formation_energy_eV": {"r²SCAN": 0.38, "HSE06": 0.22, "DD-PBE0": -0.15, "HISS": 0.05, "HSE06, relaxed": 0.18}, "notes": ["The film doesn't go back once this form is undone, but in r²SCAN stays 0.14 eV over where it began, which could hide a gain of its own."]}, {"hydrogen_is": "a hydroxyl", "hydrogen": [{"nearest_O_Å": 0.976, "next_O_Å": 1.92, "between_those_O_Å": 2.87, "nearest_O's_metals": "In at 2.15 Å (6 O), In at 2.19 Å (3 O)", "Bader_charge_e": 0.6}], "trapped_electrons": {"of_the_highest_filled_level": "In with 3 O has 31% (and gains 0.84 e), In with 5 O has 10% (and gains 0.27 e)", "closest_of_those_metals": "In–In at 3.07 Å, against 3.81 in the perfect film"}, "H's_wavenumbers_cm⁻¹": [3506, 1017, 635], "film's_change": {"furthest_move": "O by 2.97 Å", "move_over_0.5_Å": "5 O, 1 In and 2 Ga", "bonds_broken": "4 In–O and 3 Ga–O", "bonds_made": "3 In–O and 4 Ga–O"}, "atoms_within_3.5_Å_xyz": "H 0.00 0.00 0.00; O -0.91 -0.26 0.23; O 1.88 -0.11 -0.40; In -1.63 -1.67 -1.27; In -1.22 -0.62 2.33; O 0.53 2.69 0.29; Ga 1.67 -1.02 -1.97; O -0.03 -0.91 -2.64; Ga 2.22 1.83 -0.12; In 2.40 -0.90 1.51; O -0.89 1.44 2.50; Ga 0.94 1.52 2.67; In -1.50 2.70 0.95; O 2.48 1.31 1.68; O 1.09 -0.37 3.13; O 1.78 2.14 -1.97", "formation_energy_eV": {"r²SCAN": 0.34, "HSE06": 0.19, "DD-PBE0": -0.17, "HISS": 0.09, "HSE06, relaxed": 0.15}, "notes": ["The film doesn't go back once this form is undone, but in r²SCAN stays 0.62 eV over where it began, which could hide a gain of its own."]}], "that_level_with_the_lower_of_H⁻_and_a_hydroxyl_beside_two_trapped_electrons_eV": {"r²SCAN": 0.81, "HSE06": 0.63, "DD-PBE0": 0.26, "HISS": 0.42, "HSE06, relaxed": 0.61}, "methods_agree_on_that_one's_sign": true, "notes": ["The defect was undone at 69 minima of charge +1, and gains of up to 0.39 eV were added back at 18 of all 409."], "run_times": ["rough r²SCAN relaxations of a search, in our DFT code, 62 runs (180 to 181 atoms): 55 to 660 s each on 8 vCPUs (AMD EPYC, Intel Xeon).", "r²SCAN single points at the search's sites, with the search for lower states, in our DFT code, 5 runs (181 atoms): 56 to 110 s each on one H200.", "rough r²SCAN relaxations of a search, in our DFT code, 21 runs (181 atoms): 17 to 58 s each on one H200.", "r²SCAN relaxation and single point, in our DFT code, 7 runs (180 to 181 atoms): 13 to 21 s each on one H200.", "single points in HSE06, DD-PBE0, HISS, with the search for lower states, in our DFT code, 19 runs (180 to 181 atoms): 39 to 67 s each on one H200.", "HSE06 relaxation and single point, in our DFT code, 5 runs (180 to 181 atoms): 23 to 29 s each on one H200.", "HSE06 relaxation and single point, in our DFT code, 5 runs (181 atoms): 23 to 34 s each on one H100.", "single points in r²SCAN, HSE06, DD-PBE0, HISS, with the search for lower states, in our DFT code (180 atoms): 165 s on one H100.", "single points in HSE06, with the search for lower states, in our DFT code (180 atoms): 39 s on one H200.", "the whole cell's rough r²SCAN force constants, by finite differences, in our DFT code, 16 runs (181 atoms): 129 to 204 s each on one H200.", "r²SCAN saddle search and single point, in our DFT code, 12 runs (181 atoms): 13 to 20 s each on one H200.", "HSE06 saddle search and single point, in our DFT code, 11 runs (181 atoms): 31 to 50 s each on one H200.", "HSE06 saddle search and single point, in our DFT code, 7 runs (181 atoms): 29 to 41 s each on one H100.", "the molecule H₂ in each method, in our DFT code (2 atoms): 149 s on 8 vCPUs (AMD EPYC).", "r²SCAN saddle search and single point, in our DFT code, 6 runs (181 atoms): 297 to 400 s each on 8 vCPUs (AMD EPYC, Intel Xeon).", "single points in HSE06, DD-PBE0, HISS, with the search for lower states, in our DFT code, 9 runs (181 atoms): 39 to 54 s each on one H100.", "the whole cell's rough r²SCAN force constants, by finite differences, in our DFT code, 6 runs (181 atoms): 145 to 176 s each on one H100.", "r²SCAN force constants by finite differences, in our DFT code, 6 runs (181 atoms): 12 to 20 s each on one H200.", "rough r²SCAN relaxations of a search, in our DFT code, 99 runs (180 to 181 atoms): 247 to 3,897 s each on 4 vCPUs (AMD EPYC, AMD EPYC 9755, Intel Xeon).", "r²SCAN relaxation and single point, in our DFT code, 6 runs (180 to 181 atoms): 251 to 494 s each on 8 vCPUs (AMD EPYC, AMD EPYC 9755).", "r²SCAN force constants by finite differences, in our DFT code, 3 runs (181 atoms): 355 to 881 s each on 8 vCPUs (AMD EPYC, AMD EPYC 9755)."]}